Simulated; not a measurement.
{"formula": "Sr3(BO3)2", "space_group": "C2/m", "property": "band gap under pressure", "method": {"name": "r²SCAN, from cells of slightly less and more volume with the shape and atoms relaxed, at 0 K", "program": "dft", "known_error": "In our tests of r²SCAN on nine mostly stiff crystals without moments, the gap's dE/d ln V was on average 1.0 eV from the measured one and its dE/dP 7 meV per GPa, though a soft crystal's error per GPa can be many times that."}, "notes": ["The remaining notes are on the crystal's structure and ground state.", "The gap in r²SCAN is typically 20 to 30% too narrow, by our tests."], "values": {"gap_slope_with_pressure_meV_per_GPa": 27.1, "gap_slope_with_log_volume_eV": -2.35, "least_direct_gap_slope_with_log_volume_eV": -2.35, "hydrostatic_bulk_modulus_GPa": 86.7}, "structure": {"cell": {"a": 9.353, "b": 5.327, "c": 6.67, "beta": 118}, "sites": [["Sr", "2a", 0, 0, 0], ["Sr", "4i", 0.2002, 0, 0.6754], ["B", "4i", 0.4618, 0, 0.2626], ["O", "4i", 0.296, 0, 0.1441], ["O", "8j", 0.049, 0.277, 0.3173]], "relaxed_in": "r²SCAN", "starting_structure": "a calculated one from the Alexandria database"}, "ground_state": {"method": "r²SCAN", "program": "dft", "energy_above_hull_meV_per_atom": 49, "band_gap_eV": 4.04, "magnetic_order": "none"}, "notes_on_the_results": {"notes": ["With 2% less and more volume (steps of 0.02 in ln V), and the shape and atoms relaxed, the pressure changes by +1.83 and −1.63 GPa, which is a bulk modulus of 86.7 GPa. Each 1% of volume changes a by 0.26%, b by 0.22% and c by 0.51%, and the angles too.", "The r²SCAN gap changes by +48 meV when squeezed and by −46 meV when stretched, so dE/d ln V is −2.35 eV and dE/dP is 27.1 meV per GPa.", "The gap stays direct, so the least direct gap has nearly the same slope.", "The remaining notes are on the crystal's structure and ground state.", "The crystal lies 49 meV per atom above another structure of this formula, a measured one (COD 1100067) in space group R-3c."]}, "run_times": {"this_property": ["r²SCAN relaxation in a fixed cell, 9 runs (11 atoms, 240 k-points): from 8 s (1 step) to 19 s (5 steps) on 16 vCPUs (Intel Xeon), summing to 2.1 min.", "r²SCAN single point with band energies, 3 runs (11 atoms, 60 k-points, bands at 72 k-points): 18 to 21 s each on 4 vCPUs (Intel Xeon), summing to 57 s.", "Together these used 38 vCPU-minutes."]}}